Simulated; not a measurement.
{"formula": "BaLa2Se4", "space_group": "Cmcm", "property": "Bader charges", "method": {"name": "r²SCAN+rVV10, with Bader's analysis of the density", "program": "our DFT code", "known_error": "In our tests on over 100 crystals, our DFT code's and VASP's mean charges of an element differed by 0.01 e in the median, and by about 0.3 e at most, in perchlorates, where our DFT code's match a calculation with all the electrons."}, "notes": ["A Bader charge is not an oxidation state: in a salt it's usually smaller, and in an alloy it also counts how the atoms share the space.", "Our own script averages the atoms' charges, and gives any maximum of the density on a bond between two like atoms of a non-metal or metalloid to those atoms.", "The remaining notes are on the crystal's structure and ground state.", "The gap in r²SCAN+rVV10 is typically 20 to 30% too narrow, by our tests."], "caution": "The crystal's structure or ground state is in some doubt; see the notes after the results.", "structure": {"cell": {"a": 4.364, "b": 14.355, "c": 14.494}, "sites": [["Ba", "4c", 0, 0.1124, 0.25], ["La", "8f", 0, 0.3661, 0.0686], ["Se", "4a", 0, 0, 0], ["Se", "4c", 0, 0.4511, 0.25], ["Se", "8f", 0, 0.2688, 0.616]], "relaxed_in": "r²SCAN+rVV10", "starting_structure": "a calculated one from the Alexandria database"}, "values": {"mean_charges_e": {"Ba": 1.47, "La": 1.85, "Se": -1.29}, "mean_basin_volumes_Å3": {"Ba": 28.1, "La": 22.2, "Se": 38.6}}, "ground_state": {"method": "r²SCAN+rVV10", "program": "our DFT code", "energy_above_hull_meV_per_atom": 39, "magnetic_order": "none"}, "notes_on_the_results": {"notes": ["The remaining notes are on the crystal's structure and ground state.", "The crystal lies 39 meV per atom above another structure of this formula, one from the Materials Project in space group I-42d."]}, "run_times": {"this_property": ["Our DFT code, r²SCAN+rVV10 single point with Bader charges (14 atoms, 80 k-points): 40 s on 4 vCPUs (AMD EPYC)."]}}